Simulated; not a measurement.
{"formula": "Bi2InS4", "space_group": "Pbam", "property": "relaxed structure and formation energy", "method": {"name": "r²SCAN", "program": "dft", "known_error": "On layered and molecular crystals in our tests, it missed measured formation enthalpies by 0.09 eV per atom on average, and without dispersion forces made volumes 4% too large. Its competing phases and elements may have used any of our builds. Put on one zero, their energies agreed within 0.13 meV per atom in nine of ten, but about one magnetic run in fifty ended in another state."}, "notes": ["A learned potential took the relaxation's first steps, and DFT finished it. No distortion of lower symmetry was looked for, except any that an order of spins or orbitals brings, so the crystal may be unstable against one.", "The values with spin–orbit coupling rest on a further run, with no atom moved. All the others leave it out. In our tests on four compounds of Pb, formation energies lay 0.12 eV per atom below measured enthalpies on average without the coupling, and 0.03 below with it.", "The hull is built from a list of measured and predicted phases of these elements, in the same method. Most of those were relaxed by a learned potential and then loosely by DFT, which in a few left the potential's cell as it was.", "Without spin–orbit coupling, which lowers free atoms of Tl, Pb, Bi and Po, the cohesive energy is too high.", "The states at the Fermi level are averaged over about 0.1 eV.", "A label such as S1 counts that element's sites, in the structure's order.", "Our list of phases has no other structure of this formula, so none was compared."], "structure": {"cell": {"a": 7.281, "b": 12.569, "c": 3.785}, "sites": [["Bi", "4g", 0.1099, 0.3457, 0], ["In", "2b", 0, 0, 0.5], ["S", "4g", 0.2429, 0.0411, 0], ["S", "4h", 0.1224, 0.7994, 0.5]], "relaxed_in": "r²SCAN", "before_relaxation": {"source": "a calculated one from the Alexandria database", "space_group": "Pbam", "cell": {"a": 7.265, "b": 12.496, "c": 3.852}, "sites": [["Bi", "4g", 0.1012, 0.3411, 0], ["In", "2b", 0, 0, 0.5], ["S", "4g", 0.2453, 0.0404, 0], ["S", "4h", 0.1262, 0.7964, 0.5]]}}, "values": {"formation_energy_eV_per_atom": -0.411, "energy_above_hull_meV_per_atom": 122, "cohesive_energy_eV_per_atom": 3.09, "band_gap_eV": 0.0, "states_at_fermi_level_per_eV_per_atom": 0.42, "unenhanced_sommerfeld_coefficient_mJ_per_K2_per_mol_of_atoms": 0.99, "density_g_per_cm3": 6.34, "volume_Å3_per_atom": 24.75, "magnetic_order": "none", "formation_energy_with_spin_orbit_eV_per_atom": -0.365, "band_gap_with_spin_orbit_eV": 0.0, "states_at_fermi_level_with_spin_orbit_per_eV_per_atom": 0.51, "dimensions_of_bonding": 2, "is_polar": false, "nearest_neighbours_Å": {"In–S": 2.64, "Bi–S": 2.68}, "neighbours": {"Bi": "6 S at 2.68 to 3.13 Å [BiS₆ trigonal prism]", "In": "6 S (4 at 2.64 and 2 at 2.67 Å) [InS₆ octahedron]", "S1": "2 In at 2.64 Å and 2 Bi at 2.68 and 3.03 Å", "S2": "1 In at 2.67 Å and 4 Bi (2 at 2.78 and 2 at 3.13 Å)"}, "shortest_distances_of_other_pairs_Å": {"Bi–Bi": 3.79, "In–In": 3.79, "Bi–In": 3.93}, "lowest_mixture_of_other_formulas": [{"formula": "BiInS3", "space_group": "Pnma", "share_of_atoms": 0.714, "formation_energy_eV_per_atom": -0.603, "structure_is_by_analogy": true}, {"formula": "Bi2S3", "space_group": "Pnma", "share_of_atoms": 0.238, "formation_energy_eV_per_atom": -0.427, "structure_is_from": "the Materials Project"}, {"formula": "Bi", "share_of_atoms": 0.048}], "energy_above_that_mixture_meV_per_atom": 122}, "notes_on_the_results": {"notes": ["Through its 6 S, Bi shares edges with 5 Bi and 2 In, and corners with 4 Bi (Bi–S–Bi 156°) and 4 In. Through its 6 S, In shares edges with 4 Bi and 2 In, and corners with 8 Bi.", "The strongest bonds, judged by their lengths, form layers, and the shortest contact between those is Bi–S at 3.13 Å. The longer bonds between the layers would make it count as three-dimensional if all were about 0.1 Å shorter, so calling it layered says little about how firmly the layers hold.", "The formation energy is relative to rhombohedral Bi, tetragonal In and orthorhombic S₈.", "No lower state came from starting with parallel or opposed spins. The first, coarse run had moments, which died in the relaxation."]}, "run_times": {"relaxation_and_ground_state": ["The learned potential PET-MAD, first guess at the structure, which DFT may not use (14 atoms): 16 s on 4 vCPUs (AMD EPYC).", "r²SCAN single point, 4 runs (14 atoms): from 11 s (150 k-points, light settings) to 17 s (24 k-points, spin-polarised) on 4 vCPUs (AMD EPYC), summing to 53 s.", "r²SCAN single point, 7 runs (spin-polarised, light settings): from 9 s (14 atoms, 135 k-points) to 15 s (28 atoms, 75 k-points) on 16 vCPUs (AMD EPYC), summing to 86 s.", "r²SCAN relaxation, 3 runs (14 atoms): from 15 s (270 k-points, 5 steps) to 27 s (112 k-points, spin-polarised, 9 steps) on 16 vCPUs (AMD EPYC), summing to 69 s.", "r²SCAN single point with band energies (14 atoms, 128 k-points, bands at 147 k-points): 13 s on 16 vCPUs (AMD EPYC).", "r²SCAN single point with density of states (14 atoms, 64 k-points, 512-point k-mesh for the density of states): 8 s on 16 vCPUs (AMD EPYC).", "r²SCAN+SOC single point with density of states (14 atoms, 64 k-points, 512-point k-mesh for the density of states): 33 s on 16 vCPUs (AMD EPYC).", "Together these used 60 vCPU-minutes."]}}